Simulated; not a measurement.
{"formula": "Tl5Hg2I4Br5", "space_group": "I4/mcm", "property": "refractive index and optical absorption", "method": {"name": "r²SCAN+rVV10 by independent particles, moved to HSE06's gap, without excitons, local fields, phonons or spin–orbit coupling", "program": "dft", "known_error": "In our tests on 54 crystals with direct gaps over 1.2 eV, it missed the refractive index measured below the gap by 3% on average, while Abbe numbers were about a quarter too high, and absorption near the edge was often only half the measured."}, "notes": ["If p, d or f levels of Tl, Hg and I form a band edge, spin–orbit coupling mixes them, which can brighten a weak or forbidden transition, though not one that parity forbids.", "The onsets share the error of HSE06's gap. In our tests on ten halides of Tl or Pb, HSE06 without spin–orbit coupling missed the measured gap by 0.3 eV on average, either way.", "In our tests on five halides of Tl or Pb, HSE06's gap with the coupling was 0.4 to 1.0 eV narrower than the measured one.", "The remaining notes are on the crystal's structure and ground state.", "Without spin–orbit coupling, the gap in r²SCAN+rVV10 of a halide of Tl or Pb is typically about 10% too narrow.", "With spin–orbit coupling a gap in r²SCAN+rVV10 is usually too narrow, so it needn't be nearer the real one than the gap without."], "caution": "Some of these results are doubtful; see the notes after them.", "values": {"refractive_index_at_long_wavelengths": 2.35, "electronic_permittivity": 5.52, "refractive_index_at_589_nm": 2.53, "refractive_index_at_589_nm_by_polarisation": {"across c": 2.51, "along c": 2.55}, "birefringence_at_long_wavelengths": 0.023, "birefringence_at_589_nm": 0.04, "abbe_number": 8.4, "onset_of_direct_absorption_at_1_per_μm_eV": 2.93, "onset_above_band_gap_eV": 0.13, "onset_of_direct_absorption_at_10_per_μm_eV": 3.05, "direct_absorption_at_589_nm_per_μm": 0, "efficiency_of_an_ideal_solar_cell_0.5_μm_thick_by_direct_absorption_percent": 5.3}, "structure": {"cell": {"a": 8.524, "c": 30.334}, "sites": [["Tl", "4a", 0, 0, 0.25], ["Tl", "8f", 0, 0, 0.1084], ["Tl", "8h", 0.148, 0.648, 0], ["Hg", "8g", 0, 0.5, 0.1408], ["I", "16l", 0.1927, 0.6927, 0.1891], ["Br", "4c", 0, 0, 0], ["Br", "16l", 0.1583, 0.6583, 0.425]], "relaxed_in": "r²SCAN+rVV10", "starting_structure": "a measured one from the Crystallography Open Database"}, "ground_state": {"method": "r²SCAN+rVV10", "program": "dft", "energy_above_hull_meV_per_atom": 0, "magnetic_order": "none"}, "notes_on_the_results": {"notes": ["Every transition is moved up by 0.48 eV, which makes the least direct gap 2.83 eV, as in HSE06. The band gap in HSE06 is 2.80 eV, and without phonons nothing is absorbed between the two.", "The transition across r²SCAN+rVV10's least direct gap, at Γ, is forbidden or nearly so: its Kane energy 2|p|²/m is under 0.01 eV. The first transition at that point whose mean Kane energy is 1 eV or more lies 0.57 eV higher.", "The polarisations' onsets lie close together: their spread, from where one reaches 1 per μm to where all do, is 0.02 eV.", "Up to 10 eV, the mean ε₂, smoothed by 0.1 eV, has peaks of 5.3 at 3.6 eV, 8.6 at 5.2 eV and 3.8 at 9.2 eV.", "Sunlight (AM1.5G) offers 3.1 mA/cm² above the band gap of 2.80 eV, of which a film 500 nm thick on a mirror, with no reflection at its front, absorbs 2.3. With only the radiative loss of a perfect absorber with that gap, a film's efficiency would be 5.3%.", "Spin–orbit coupling, which is left out, narrows the least direct gap by 0.16 eV, and may move the onsets by as much. The Abbe number would be lower, with the edge so near to blue light.", "The remaining notes are on the crystal's structure and ground state.", "The ground state's band edges weren't searched for again with spin–orbit coupling, so its gap with that may be too wide."]}, "run_times": {"this_property": ["HSE06 single point with band energies (32 atoms, 9 k-points, bands at 7 k-points): 39 s on 32 vCPUs (AMD EPYC).", "r²SCAN+rVV10 single point with independent-particle optics (32 atoms, 25 k-points, 395 bands, k·p interpolation between the k-points): 63 s on 16 vCPUs (AMD EPYC).", "r²SCAN+rVV10 single point with independent-particle optics (32 atoms, 25 k-points, 1 k-point for the optics, 64 empty bands): 40 s on 16 vCPUs (AMD EPYC).", "Together these used 48 vCPU-minutes."]}}